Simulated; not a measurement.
{"formula": "Sr3CaCu", "space_group": "P2_1/m", "property": "orbital make-up of the electronic states", "method": {"name": "r²SCAN, with Löwdin's projections of the states", "program": "our DFT code", "known_error": "In our tests on 61 crystals, our DFT code and VASP agreed within 0.05 eV on a centre and 1 point on a share nine times in ten, but another choice of orbitals often changes a share by 10 to 60% of itself, and typically moves a centre by 0.1 eV, or by 0.3 for an early metal's d and 0.7 for a metal's p."}, "notes": ["Our DFT code projects the states on free atoms' orbitals, made orthogonal by Löwdin's method, and our own script averages over energy, so counts and shares are approximate.", "A shell's centre is the mean energy of the middle 80% of its filled states, over all its element's atoms, and its marks are the means around their 10% and 90% points. Its count includes its share of the bonds, so a formally empty shell has one too.", "Energies are from the Fermi level, and states are counted down to −12 eV. A shell may have gaps between its marks, so its centre is a mean and needn't be a level. Weight in a distant band can pull a mark far out, and the centre too.", "Densities of states are of both spins, and are converged to about 5%, except beside narrow peaks and in dips. Those at the Fermi level are averaged over about 0.1 eV, so beside a steep edge they take in its tail.", "The rest of the states lies in shells that aren't named, such as most elements' outer s, or in no orbital, as between the atoms. Most metals' empty p shells aren't projected on, so their neighbours' counts and shares take in part of that weight.", "The empty d shells of Sr and Ca are projected on for the shares, and not for the counts.", "The d shells of Sr and Ca are wide enough to take in part of the neighbours' states, so their weight at the Fermi level can be too high.", "The remaining notes are on the crystal's structure and ground state.", "r²SCAN can give a metal moments that are too large, or that the real one lacks, and can choose the wrong order."], "caution": "The crystal's structure or ground state is in some doubt; see the notes after the results.", "structure": {"cell": {"a": 10.203, "b": 4.329, "c": 11.02, "beta": 116.57}, "sites": [["Sr", "2e", 0.0246, 0.25, 0.1749], ["Sr", "2e", 0.6206, 0.25, 0.7675], ["Sr", "2e", 0.7602, 0.25, 0.458], ["Ca", "2e", 0.3259, 0.25, 0.8996], ["Cu", "2e", 0.4348, 0.25, 0.4609]], "relaxed_in": "r²SCAN", "starting_structure": "a calculated one from the Alexandria database"}, "values": {"filled_shells": {"Cu 3d": {"electrons_per_atom": 9.9, "centre_eV": -2.92, "lower_mark_eV": -3.4, "upper_mark_eV": -2.3}}, "states_at_the_fermi_level_per_eV_per_atom": 0.71, "mean_states_per_eV_per_atom_in_ranges_from_the_fermi_level": {"−1.5 to 0 eV": 0.67, "−0.3 to 0 eV": 0.69, "0 to 0.3 eV": 0.89, "0 to 1.5 eV": 1.27}, "shares_at_the_fermi_level_percent": {"Sr 4d": 56, "Ca 3d": 17, "Cu 3d": 1, "the rest": 26}, "states_at_the_fermi_level_per_eV_per_atom_of_its_element": {"Sr 4d": 0.66, "Ca 3d": 0.59, "Cu 3d": 0.045}}, "ground_state": {"method": "r²SCAN", "program": "our DFT code", "energy_above_hull_meV_per_atom": 62, "magnetic_order": "ferromagnetic", "kind_of_order_is_decided_in_this_method": false}, "notes_on_the_results": {"notes": ["Within 1.5 eV of the Fermi level the density of states, per eV and atom and averaged over about 0.1 eV, is highest (1.59) at +1.05 eV. Within 1.5 eV of the Fermi level it is lowest (0.54) at −1.10 eV.", "The remaining notes are on the crystal's structure and ground state.", "The magnetic order is undecided, since no order with opposed spins was tried."]}, "run_times": {"this_property": ["Our DFT code, r²SCAN single point with density of states, 6 runs (10 atoms, 840-point k-mesh for the density of states, spin-polarised): from 3.8 min (128 k-points) to 11 min (468 k-points) on 16 vCPUs, summing to 38 min.", "Our DFT code, r²SCAN single point with density of states, 2 runs (10 atoms, 468 k-points, 840-point k-mesh for the density of states, spin-polarised): 16 min each on 32 vCPUs (AMD EPYC).", "Together these used 27 vCPU-hours.", "Of these, the runs added for the analysis of the shells (methods run: r²SCAN) used 13 vCPU-hours.", "Of these, the runs added for the analysis of the Fermi level (methods run: r²SCAN) used 14 vCPU-hours.", "A calculation may also rest on runs that weren't added for it."]}}